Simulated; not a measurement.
{"formula": "Cs2Li2ThTe4", "space_group": "C2/m", "property": "relaxed structure and formation energy", "method": {"name": "r²SCAN+rVV10", "program": "our DFT code"}, "notes": ["A learned potential took the relaxation's first steps, and DFT finished it. No distortion of lower symmetry was looked for, except any that an order of spins or orbitals brings, so the crystal may be unstable against one.", "The values with spin–orbit coupling rest on a further run, with no atom moved. All the others leave it out. In our tests on ThN and ThTe, the coupling raised the formation energy by 0.01 eV per atom in our DFT code, but by 0.06 and 0.03 in VASP.", "The hull is built from a list of measured and predicted phases of these elements, in the same method. Most of those were relaxed by a learned potential and then loosely by DFT, which in a few left the potential's cell as it was.", "In our tests the cohesive energies of Th to Cm missed by up to 1 eV per atom.", "A label such as Te1 counts that element's sites, in the structure's order.", "The formation energy is relative to bcc Cs, bcc Li, fcc Th and trigonal Te.", "Our list of phases has no other structure of this formula, so none was compared.", "Thorium has no stable isotope, so this crystal is radioactive.", "The gap in r²SCAN+rVV10 is typically 20 to 30% too narrow, by our tests.", "With spin–orbit coupling a gap in r²SCAN+rVV10 is usually too narrow, so it needn't be nearer the real one than the gap without."], "structure": {"cell": {"a": 16.936, "b": 4.648, "c": 8.765, "beta": 109.05}, "sites": [["Cs", "4i", 0.1382, 0, 0.5637], ["Li", "4i", 0.3189, 0, 0.0142], ["Th", "2a", 0, 0, 0], ["Te", "4i", 0.1937, 0, 0.1644], ["Te", "4i", 0.483, 0, 0.2322]], "relaxed_in": "r²SCAN+rVV10", "before_relaxation": {"source": "a calculated one from the Alexandria database", "space_group": "C2/m", "cell": {"a": 17.086, "b": 4.701, "c": 8.892, "beta": 108.92}, "sites": [["Cs", "4i", 0.1389, 0, 0.5664], ["Li", "4i", 0.3199, 0, 0.0142], ["Th", "2a", 0, 0, 0], ["Te", "4i", 0.1927, 0, 0.1614], ["Te", "4i", 0.4836, 0, 0.2283]]}}, "values": {"formation_energy_eV_per_atom": -1.416, "energy_above_hull_meV_per_atom": 0, "cohesive_energy_eV_per_atom": 3.77, "band_gap_eV": 1.8, "gap_is_direct": false, "least_direct_gap_eV": 1.83, "density_g_per_cm3": 5.2, "volume_Å3_per_atom": 36.23, "magnetic_order": "none", "formation_energy_with_spin_orbit_eV_per_atom": -1.412, "band_gap_with_spin_orbit_eV": 1.62, "least_direct_gap_with_spin_orbit_eV": 1.62, "dimensions_of_bonding": 3, "is_polar": false, "nearest_neighbours_Å": {"Li–Te": 2.77, "Th–Te": 3.12, "Cs–Te": 3.84}, "neighbours": {"Cs": "7 Te at 3.84 to 3.97 Å", "Li": "4 Te (2 at 2.77, 1 at 2.81 and 1 at 2.84 Å) [LiTe₄ tetrahedron, angles 105 to 114°]", "Th": "6 Te (2 at 3.12 and 4 at 3.16 Å) [ThTe₆ octahedron, angles 85 to 95°]", "Te1": "3 Li (2 at 2.77 and 1 at 2.84 Å), 1 Th at 3.12 Å and 3 Cs (2 at 3.84 and 1 at 3.91 Å)", "Te2": "1 Li at 2.81 Å, 2 Th at 3.16 Å and 4 Cs (2 at 3.90 and 2 at 3.97 Å)"}, "shortest_distances_of_other_pairs_Å": {"Li–Li": 3.24, "Li–Th": 3.88}, "lowest_mixture_of_other_formulas": [{"formula": "CsLiThTe3", "space_group": "Cmcm", "share_of_atoms": 0.667, "formation_energy_eV_per_atom": -1.441, "structure_is_from": "our own calculations"}, {"formula": "CsLiTe", "space_group": "P4/nmm", "share_of_atoms": 0.333, "formation_energy_eV_per_atom": -1.271, "structure_is_by_analogy": true}], "energy_above_that_mixture_meV_per_atom": -32}, "notes_on_the_results": {"notes": ["Through its 4 Te, Li shares edges with 2 Li and 2 Th, and corners with 2 Li (Li–Te–Li 114°) and 1 Th. Through its 6 Te, Th shares edges with 4 Li and 2 Th, and corners with 2 Li. That count leaves out Cs.", "The relaxed crystal is itself among the listed phases, one from Alexandria.", "No moments survive from a start with parallel spins.", "The band gap is indirect, from the zone-boundary point k = (1, 0, −0.5) to the zone-boundary point k = (1, 0, 0). The least direct gap lies at Γ. Here k is in the reciprocal axes of the conventional cell."], "on_the_method": {"known_error": "On compounds with a large volume per atom in our tests, it missed measured formation enthalpies by 0.06 eV per atom and volumes by 1.7% on average. Its competing phases and elements may have used any of our builds. Put on one zero, their energies agreed within 0.13 meV per atom in nine of ten, but about one magnetic run in fifty ended in another state."}}, "run_times": {"relaxation_and_ground_state": ["The learned potential PET-MAD, first guess at the structure, which DFT may not use (9 atoms): 16 s on 4 vCPUs (AMD EPYC).", "Our DFT code, r²SCAN+rVV10 single point, 2 runs (9 atoms): 8 s (24 k-points) and 19 s (36 k-points, spin-polarised) on 4 vCPUs (Intel Xeon).", "Our DFT code, r²SCAN+rVV10 relaxation, 2 runs (9 atoms): 10 s (36 k-points, 5 steps) and 10 s (135 k-points, 2 steps) on 16 vCPUs (AMD EPYC).", "Our DFT code, r²SCAN+rVV10 single point with band energies (9 atoms, 36 k-points, bands at 65 k-points): 9 s on 16 vCPUs (AMD EPYC).", "Our DFT code, r²SCAN+rVV10 single point with band energies (9 atoms, 36 k-points, bands at 16 k-points): 13 s on 4 vCPUs (AMD EPYC).", "Our DFT code, r²SCAN+rVV10+SOC single point with band energies, 2 runs (9 atoms, 24 k-points): 9 s (bands at 11 k-points) and 16 s (with a search for the band edges over many further k-points) on 16 vCPUs (AMD EPYC).", "Together these used 18 vCPU-minutes."]}}